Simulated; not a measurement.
{"formula": "W", "space_group": "Im-3m", "property": "relaxed structure and ground state", "method": {"name": "r²SCAN+D3", "program": "dft", "in_general": "The crystal is relaxed with density functional theory in a plane-wave PAW code, using r²SCAN+D3, with spin. That is r²SCAN, a meta-GGA functional, with the D3(BJ) correction for dispersion forces. DFT starts from a learned potential's guess (PET-MAD or PET-OMat) where that lies near the starting structure, and from the starting structure too where the guess goes far. A few collinear magnetic orders are tried wherever a moment survives, and the relaxation keeps the starting symmetry unless such an order lowers it. All this is at 0 K, for perfectly ordered crystals, without zero-point energy, spin–orbit coupling or a Hubbard U. D3 adds an attraction between pairs of atoms, whose strength goes by their elements and their numbers of neighbours. It is used with Becke–Johnson damping and without its three-body term. D4 has one, but its pair terms differ too, since they depend on charges and have other fitted numbers. In the binding between layers, chains or molecules, that difference outweighed the triples in about half of 38 crystals that we compared. For some elements the pairs' strength can change abruptly with the number of neighbours, which put steps of up to 75 meV per atom in the energies of their measured crystals as we scaled the cells. Such steps turned up with Cr, Mn, Fe, Co, Ni, Ge, Mo, Tc, Ru, Pd, In, Sn, W, Re, Tl and Pb, though seldom with some of them."}, "notes": ["The dispersion term of r²SCAN+D3 can change abruptly with an atom's number of neighbours. As we scaled measured crystals' cells, this put steps of up to 8 meV per atom in the energies of some with W. We didn't check this crystal or its elements' references for such a step. One could make its cell and energy wrong."], "structure": {"cell": {"a": 3.158}, "sites": [["W", "2a", 0, 0, 0]], "relaxed_in": "r²SCAN+D3", "starting_structure": "a measured one from the Crystallography Open Database", "before_relaxation": {"space_group": "Im-3m", "cell": {"a": 3.165}, "sites": [["W", "2a", 0, 0, 0]]}}, "values": {"volume_Å3_per_atom": 15.75, "density_g_per_cm3": 19.39, "formation_energy_eV_per_atom": 0.0, "band_gap_eV": 0.0, "magnetic_order": "none"}, "measured": ["Measured at 298 K: a = 3.165 Å (Dubrovinsky and Saxena, Physics and Chemistry of Minerals, 1997; COD 9006486). The relaxed volume is 0.7% smaller."], "notes_on_the_results": {"notes": ["Relaxed W: space group Im-3m, 1 atom in the primitive cell, 15.75 Å³ per atom, 19.39 g/cm³", "Neighbours: W has 14 W (8 at 2.73 and 6 at 3.16 Å).", "Formation energy: 0.000 eV per atom, from bcc W (space group Im-3m).", "Magnetism: no moments. No lower state came from starting with parallel spins.", "Band gap (r²SCAN+D3): none, so it is a metal. The density of states at the Fermi level, averaged over about 0.1 eV, is 0.38 per eV per atom."]}, "run_times": {"this_calculation": ["r²SCAN+D3 single point, 3 runs (1 atom): from 1 s (15×15×15 k-mesh, light settings) to 4 s (9×9×9 k-mesh, spin-polarised) on 4 vCPUs, summing to 7 s.", "r²SCAN+D3 relaxation, 2 runs (1 atom): 3 s (18×18×18 k-mesh, 5 steps) and 5 s (24×24×24 k-mesh, 4 steps) on 4 vCPUs (AMD EPYC).", "r²SCAN+D3 single point with band energies (1 atom, 14×14×14 k-mesh, bands at 413 k-points): 1 s on 4 vCPUs (AMD EPYC).", "s-dftd3, D3 dispersion energies at several volumes (1 atom): 2 s on 4 vCPUs (AMD EPYC).", "Together these used 72 vCPU-seconds."]}}